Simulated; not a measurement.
{"series": "Ions by the loss of Br from MBr(CO)3, in the gas", "what_changes": "the central atom, M", "about": "These values are gathered from the members' own records, and the series may have further members that aren't given here. A pair of members is compared in the methods that have both. The methods disagree on it if two put it in opposite orders, each by more than any stated margin, and it's otherwise too close to tell if one is within that margin. Signs are counted likewise. A percentage is null where the mean size is within the margin. Agreement between methods doesn't show that they're right.", "quantities": [{"quantity": "the threshold at 0 K of dissociative attachment, with the electron on what is lost, in eV", "methods_and_checks": ["A threshold is the least energy that an electron has to bring for the parts at rest, with no barrier or resonance calculated, and a negative one means that the step gives out energy. Single points in PySCF, in a triple-zeta basis with diffuse functions (quadruple zeta for CCSD(T)), on ωB97X-D3(BJ) structures, with a shared spin–orbit shift and, unless the value is vertical, zero-point energy. A member may never have been made. Each ion has the lowest form that any start reached. Other isomers weren't searched for, and may lie lower. Thresholds of attachment aren't checked against measurements."], "members": [{"member": "e⁻ + MoBr(CO)3 → Mo(CO)3 + Br⁻", "ωB97M-V": -0.11, "PBE0-D3(BJ)": -0.21, "r²SCAN-D4": -0.21, "B2GP-PLYP-D3(BJ)": -0.24, "CCSD(T)": -0.24}, {"member": "e⁻ + MnBr(CO)3 → Mn(CO)3 + Br⁻", "note": "ωB97M-V is 0.41 eV from CCSD(T) for this value, so the main value is unsure. The double hybrid lies 0.68 eV outside the other functionals' range for this value. Either side may be wrong, as where one determinant describes a species badly. Its own record has more doubts.", "ωB97M-V": 0.31, "PBE0-D3(BJ)": 0.1, "r²SCAN-D4": 0.47, "B2GP-PLYP-D3(BJ)": 1.15, "CCSD(T)": 0.72}, {"member": "e⁻ + FeBr(CO)3 → Fe(CO)3 + Br⁻", "note": "The methods disagree on the spin of FeBr(CO)3: the quartet is lower in ωB97M-V, by up to 0.05 eV. The relaxed FeBr(CO)3 is taken as the doublet in every method. In the reference determinant of CCSD(T), Fe(CO)3 is a mixture of spins (⟨S²⟩ is 2.20, against 2.00 for a pure triplet), which makes CCSD(T) and B2GP-PLYP-D3(BJ) less sure.", "ωB97M-V": -0.16, "PBE0-D3(BJ)": -0.26, "r²SCAN-D4": -0.34, "B2GP-PLYP-D3(BJ)": -0.14, "CCSD(T)": -0.15}, {"member": "e⁻ + RuBr(CO)3 → Ru(CO)3 + Br⁻", "ωB97M-V": -0.12, "PBE0-D3(BJ)": -0.2, "r²SCAN-D4": -0.3, "B2GP-PLYP-D3(BJ)": -0.43, "CCSD(T)": -0.31}, {"member": "e⁻ + CoBr(CO)3 → Co(CO)3 + Br⁻", "note": "The methods disagree on the spin of CoBr(CO)3: the singlet is lower in B2GP-PLYP-D3(BJ), by up to 0.13 eV. The relaxed CoBr(CO)3 is taken as the triplet in every method. In the reference determinant of CCSD(T), Co(CO)3 is a mixture of spins (⟨S²⟩ is 1.08, against 0.75 for a pure doublet), which makes CCSD(T) and B2GP-PLYP-D3(BJ) less sure.", "ωB97M-V": -0.19, "PBE0-D3(BJ)": -0.29, "r²SCAN-D4": -0.45, "B2GP-PLYP-D3(BJ)": 0.01, "CCSD(T)": -0.29}, {"member": "e⁻ + RhBr(CO)3 → Rh(CO)3 + Br⁻", "ωB97M-V": -0.06, "PBE0-D3(BJ)": -0.08, "r²SCAN-D4": -0.11, "B2GP-PLYP-D3(BJ)": -0.05, "CCSD(T)": 0.0}, {"member": "e⁻ + IrBr(CO)3 → Ir(CO)3 + Br⁻", "ωB97M-V": 0.25, "PBE0-D3(BJ)": 0.21, "r²SCAN-D4": 0.13, "B2GP-PLYP-D3(BJ)": 0.31, "CCSD(T)": 0.28}], "agreement": {"margin": 0.05, "all methods": {"on_each_member's_sign": {"agree": 5, "disagree": 0, "too_close_to_tell": 2}, "on_each_pair's_order": {"agree": 12, "disagree": 7, "too_close_to_tell": 2}}, "PBE0-D3(BJ) against ωB97M-V": {"on_each_member's_sign": {"agree": 7, "disagree": 0}, "on_each_pair's_order": {"agree": 15, "disagree": 1, "too_close_to_tell": 5}, "mean_difference": -0.0929, "mean_absolute_difference_as_percent_of_the_mean_size": 54.2, "mean_absolute_difference_in_changes_between_members_as_percent_of_their_mean_size": 29.8}, "r²SCAN-D4 against ωB97M-V": {"on_each_member's_sign": {"agree": 7, "disagree": 0}, "on_each_pair's_order": {"agree": 16, "disagree": 0, "too_close_to_tell": 5}, "mean_difference": -0.104, "mean_absolute_difference_as_percent_of_the_mean_size": 87.5, "mean_absolute_difference_in_changes_between_members_as_percent_of_their_mean_size": 67.2}, "B2GP-PLYP-D3(BJ) against ωB97M-V": {"on_each_member's_sign": {"agree": 5, "disagree": 0, "too_close_to_tell": 2}, "on_each_pair's_order": {"agree": 13, "disagree": 3, "too_close_to_tell": 5}, "mean_difference": 0.0986, "mean_absolute_difference_as_percent_of_the_mean_size": 130.8, "mean_absolute_difference_in_changes_between_members_as_percent_of_their_mean_size": 174.8}, "CCSD(T) against ωB97M-V": {"on_each_member's_sign": {"agree": 6, "disagree": 0, "too_close_to_tell": 1}, "on_each_pair's_order": {"agree": 14, "disagree": 0, "too_close_to_tell": 7}, "mean_difference": 0.0129, "mean_absolute_difference_as_percent_of_the_mean_size": 77.5, "mean_absolute_difference_in_changes_between_members_as_percent_of_their_mean_size": 97.1}}}, {"quantity": "the threshold at 0 K of dissociative ionisation, in eV", "methods_and_checks": ["A threshold is the least energy that an electron has to bring for the parts at rest, with no barrier or resonance calculated, and a negative one means that the step gives out energy. Single points in PySCF, in a triple-zeta basis with diffuse functions (quadruple zeta for CCSD(T)), on ωB97X-D3(BJ) structures, with a shared spin–orbit shift and, unless the value is vertical, zero-point energy. A member may never have been made. Each ion has the lowest form that any start reached. Other isomers weren't searched for, and may lie lower. The check that follows covers only the members that are marked as within it. On 16 measured thresholds of dissociative ionisation (of halomethanes, three hydrides and three carbonyls), ωB97M-V is off by a mean of 0.25 eV (2.1%), which passes the limit of 3% that was set beforehand, as do its trends."], "members": [{"member": "e⁻ + MoBr(CO)3 → Mo(CO)3⁺ + Br + 2 e⁻", "ωB97M-V": 10.83, "PBE0-D3(BJ)": 11.13, "r²SCAN-D4": 11.32, "B2GP-PLYP-D3(BJ)": 11.25, "CCSD(T)": 11.11}, {"member": "e⁻ + MnBr(CO)3 → Mn(CO)3⁺ + Br + 2 e⁻", "note": "ωB97M-V is 0.76 eV from CCSD(T) for this value, so the main value is unsure. CCSD(T) is unsure, since its triples move it by 1.38 eV for this value.", "ωB97M-V": 9.78, "PBE0-D3(BJ)": 10.05, "r²SCAN-D4": 11.1, "B2GP-PLYP-D3(BJ)": 10.85, "CCSD(T)": 10.53}, {"member": "e⁻ + FeBr(CO)3 → Fe(CO)3⁺ + Br + 2 e⁻", "note": "The methods disagree on the spin of FeBr(CO)3: the quartet is lower in ωB97M-V, by up to 0.05 eV. The relaxed FeBr(CO)3 is taken as the doublet in every method. ωB97M-V is 0.58 eV from CCSD(T) for this value, so the main value is unsure. Its own record has more doubts.", "ωB97M-V": 9.69, "PBE0-D3(BJ)": 10.05, "r²SCAN-D4": 10.83, "B2GP-PLYP-D3(BJ)": 10.4, "CCSD(T)": 10.27}, {"member": "e⁻ + RuBr(CO)3 → Ru(CO)3⁺ + Br + 2 e⁻", "ωB97M-V": 10.27, "PBE0-D3(BJ)": 10.53, "r²SCAN-D4": 10.72, "B2GP-PLYP-D3(BJ)": 10.6, "CCSD(T)": 10.49}, {"member": "e⁻ + CoBr(CO)3 → Co(CO)3⁺ + Br + 2 e⁻", "note": "The methods disagree on the spin of CoBr(CO)3: the singlet is lower in B2GP-PLYP-D3(BJ), by up to 0.13 eV. The relaxed CoBr(CO)3 is taken as the triplet in every method. ωB97M-V is 0.37 eV from CCSD(T) for this value, so the main value is unsure.", "ωB97M-V": 9.9, "PBE0-D3(BJ)": 10.18, "r²SCAN-D4": 10.69, "B2GP-PLYP-D3(BJ)": 10.23, "CCSD(T)": 10.27}, {"member": "e⁻ + RhBr(CO)3 → Rh(CO)3⁺ + Br + 2 e⁻", "ωB97M-V": 10.44, "PBE0-D3(BJ)": 10.7, "r²SCAN-D4": 10.94, "B2GP-PLYP-D3(BJ)": 10.8, "CCSD(T)": 10.67}, {"member": "e⁻ + IrBr(CO)3 → Ir(CO)3⁺ + Br + 2 e⁻", "ωB97M-V": 11.02, "PBE0-D3(BJ)": 11.24, "r²SCAN-D4": 11.41, "B2GP-PLYP-D3(BJ)": 11.29, "CCSD(T)": 11.14}], "agreement": {"margin": 0.05, "all methods": {"on_each_member's_sign": {"agree": 7, "disagree": 0}, "on_each_pair's_order": {"agree": 13, "disagree": 5, "too_close_to_tell": 3}}, "PBE0-D3(BJ) against ωB97M-V": {"on_each_member's_sign": {"agree": 7, "disagree": 0}, "on_each_pair's_order": {"agree": 20, "disagree": 0, "too_close_to_tell": 1}, "mean_difference": 0.279, "mean_absolute_difference_as_percent_of_the_mean_size": 2.7, "mean_absolute_difference_in_changes_between_members_as_percent_of_their_mean_size": 7.8}, "r²SCAN-D4 against ωB97M-V": {"on_each_member's_sign": {"agree": 7, "disagree": 0}, "on_each_pair's_order": {"agree": 15, "disagree": 5, "too_close_to_tell": 1}, "mean_difference": 0.726, "mean_absolute_difference_as_percent_of_the_mean_size": 7.1, "mean_absolute_difference_in_changes_between_members_as_percent_of_their_mean_size": 67.4}, "B2GP-PLYP-D3(BJ) against ωB97M-V": {"on_each_member's_sign": {"agree": 7, "disagree": 0}, "on_each_pair's_order": {"agree": 16, "disagree": 3, "too_close_to_tell": 2}, "mean_difference": 0.499, "mean_absolute_difference_as_percent_of_the_mean_size": 4.9, "mean_absolute_difference_in_changes_between_members_as_percent_of_their_mean_size": 49.0}, "CCSD(T) against ωB97M-V": {"on_each_member's_sign": {"agree": 7, "disagree": 0}, "on_each_pair's_order": {"agree": 17, "disagree": 1, "too_close_to_tell": 3}, "mean_difference": 0.364, "mean_absolute_difference_as_percent_of_the_mean_size": 3.5, "mean_absolute_difference_in_changes_between_members_as_percent_of_their_mean_size": 41.5}}}, {"quantity": "the threshold at 0 K of dissociative attachment, with the electron on what remains, in eV", "methods_and_checks": ["A threshold is the least energy that an electron has to bring for the parts at rest, with no barrier or resonance calculated, and a negative one means that the step gives out energy. Single points in PySCF, in a triple-zeta basis with diffuse functions (quadruple zeta for CCSD(T)), on ωB97X-D3(BJ) structures, with a shared spin–orbit shift and, unless the value is vertical, zero-point energy. A member may never have been made. Each ion has the lowest form that any start reached. Other isomers weren't searched for, and may lie lower. Thresholds of attachment aren't checked against measurements."], "members": [{"member": "e⁻ + MoBr(CO)3 → Mo(CO)3⁻ + Br", "note": "ωB97M-V is 0.38 eV from CCSD(T) for this value, so the main value is unsure.", "ωB97M-V": 2.04, "PBE0-D3(BJ)": 1.77, "r²SCAN-D4": 1.76, "B2GP-PLYP-D3(BJ)": 1.66, "CCSD(T)": 1.66}, {"member": "e⁻ + MnBr(CO)3 → Mn(CO)3⁻ + Br", "note": "The methods disagree on the spin of Mn(CO)3⁻: the singlet is lower in B2GP-PLYP-D3(BJ), by up to 0.24 eV. The relaxed Mn(CO)3⁻ is taken as the triplet in every method. The double hybrid lies 1.31 eV outside the other functionals' range for this value. Either side may be wrong, as where one determinant describes a species badly. Its own record has more doubts.", "ωB97M-V": 2.44, "PBE0-D3(BJ)": 2.01, "r²SCAN-D4": 2.13, "B2GP-PLYP-D3(BJ)": 3.75, "CCSD(T)": 2.66}, {"member": "e⁻ + FeBr(CO)3 → Fe(CO)3⁻ + Br", "note": "The methods disagree on the spin of FeBr(CO)3: the quartet is lower in ωB97M-V, by up to 0.05 eV. The relaxed FeBr(CO)3 is taken as the doublet in every method. The methods disagree on the spin of Fe(CO)3⁻: the quartet is lower in B2GP-PLYP-D3(BJ), by up to 0.21 eV. The relaxed Fe(CO)3⁻ is taken as the doublet in every method. Its own record has more doubts.", "ωB97M-V": 1.71, "PBE0-D3(BJ)": 1.42, "r²SCAN-D4": 1.08, "B2GP-PLYP-D3(BJ)": 1.61, "CCSD(T)": 1.36}, {"member": "e⁻ + RuBr(CO)3 → Ru(CO)3⁻ + Br", "note": "ωB97M-V is 0.37 eV from CCSD(T) for this value, so the main value is unsure.", "ωB97M-V": 1.53, "PBE0-D3(BJ)": 1.25, "r²SCAN-D4": 1.03, "B2GP-PLYP-D3(BJ)": 0.81, "CCSD(T)": 1.16}, {"member": "e⁻ + CoBr(CO)3 → Co(CO)3⁻ + Br", "note": "The methods disagree on the spin of CoBr(CO)3: the singlet is lower in B2GP-PLYP-D3(BJ), by up to 0.13 eV. The relaxed CoBr(CO)3 is taken as the triplet in every method. ωB97M-V is 1.02 eV from CCSD(T) for this value, so the main value is unsure. Its own record has more doubts.", "ωB97M-V": 1.77, "PBE0-D3(BJ)": 1.44, "r²SCAN-D4": 0.76, "B2GP-PLYP-D3(BJ)": -1.73, "CCSD(T)": 0.75}, {"member": "e⁻ + RhBr(CO)3 → Rh(CO)3⁻ + Br", "ωB97M-V": 1.02, "PBE0-D3(BJ)": 0.87, "r²SCAN-D4": 0.69, "B2GP-PLYP-D3(BJ)": 0.48, "CCSD(T)": 0.88}, {"member": "e⁻ + IrBr(CO)3 → Ir(CO)3⁻ + Br", "ωB97M-V": 1.05, "PBE0-D3(BJ)": 0.89, "r²SCAN-D4": 0.74, "B2GP-PLYP-D3(BJ)": 0.76, "CCSD(T)": 0.93}], "agreement": {"margin": 0.05, "all methods": {"on_each_member's_sign": {"agree": 6, "disagree": 1}, "on_each_pair's_order": {"agree": 13, "disagree": 4, "too_close_to_tell": 4}}, "PBE0-D3(BJ) against ωB97M-V": {"on_each_member's_sign": {"agree": 7, "disagree": 0}, "on_each_pair's_order": {"agree": 19, "disagree": 0, "too_close_to_tell": 2}, "mean_difference": -0.273, "mean_absolute_difference_as_percent_of_the_mean_size": 16.5, "mean_absolute_difference_in_changes_between_members_as_percent_of_their_mean_size": 18.5}, "r²SCAN-D4 against ωB97M-V": {"on_each_member's_sign": {"agree": 7, "disagree": 0}, "on_each_pair's_order": {"agree": 16, "disagree": 2, "too_close_to_tell": 3}, "mean_difference": -0.481, "mean_absolute_difference_as_percent_of_the_mean_size": 29.2, "mean_absolute_difference_in_changes_between_members_as_percent_of_their_mean_size": 46.6}, "B2GP-PLYP-D3(BJ) against ωB97M-V": {"on_each_member's_sign": {"agree": 6, "disagree": 1}, "on_each_pair's_order": {"agree": 14, "disagree": 4, "too_close_to_tell": 3}, "mean_difference": -0.603, "mean_absolute_difference_as_percent_of_the_mean_size": 59.2, "mean_absolute_difference_in_changes_between_members_as_percent_of_their_mean_size": 245.7}, "CCSD(T) against ωB97M-V": {"on_each_member's_sign": {"agree": 7, "disagree": 0}, "on_each_pair's_order": {"agree": 16, "disagree": 4, "too_close_to_tell": 1}, "mean_difference": -0.309, "mean_absolute_difference_as_percent_of_the_mean_size": 22.5, "mean_absolute_difference_in_changes_between_members_as_percent_of_their_mean_size": 69.0}}}]}